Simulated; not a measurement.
{"material": "amorphous Sn₆₃Ga₂₂Zn₁₅ oxide", "family": "amorphous oxide semiconductors", "design": {"base": "Sn", "second": "Ga", "second_percent": 22, "third": "Zn", "third_percent": 15, "fourth": null, "fourth_percent": 0}, "nominal_atomic_percent": {"Ga": 8.03, "O": 63.5, "Sn": 22.99, "Zn": 5.47}, "method": "One cell of this glass, which learned potentials quenched from the melt and DFT then relaxed. One cell's values scatter about the glass's. Springs kept the hot anions from pairing. So fast a quench leaves more disorder than a real glass has, and the composition may really crystallise or unmix. VASP then calculated the cells in r²SCAN+rVV10 at one k-point, without spin. A cell counts as relaxed if no force is over 0.15 eV/Å. A learned potential proposes how the ions follow a strain or a field, and directions in which it slides are pinned. That can leave one cell's modulus a fifth too high. The moduli are Voigt's averages, an upper bound. Neighbours are counted within 1.32 times the cation's usual distance to its three nearest anions, and their means are over the cations. The mean bond length averages each kind of bond's median. The formation energy is from the elements' crystals and molecules, whose runs had their own cutoff and k-meshes, with no correction. The electrons' responses are plain r²SCAN's. The spectrum is of independent electrons on a finer mesh, with the empty bands raised by HSE06's shift. Tauc's line is fitted where α is 30,000 to 200,000 per cm, and no gap is given where it ends well below the cells' lowest transitions. The index is at 633 nm, from ε∞ in a finite field, with that spectrum's dispersion.", "check_against_measurements": {"summary": "Against measurements on dense films and bulk glasses of oxides and oxynitrides, this method's mean error, and its root-mean-square error in a change, were: density 1% low and 5% (45 cases); Young's modulus 18% low and 21% (29 cases); index 1% high and 3% (34 cases); dielectric constant κ 3% low and 37% (76 cases); Tauc gap 13% low and 23% (31 cases, and 1 with no value). Over amorphous materials of all sorts, they were 1% high and 2% for 50 bond lengths, and 1% high and 13% for 53 coordination numbers. No formation energy or thermal conductivity was compared.", "properties": {"density": {"bar": "met", "least_change_taken_as_resolved": "12%"}, "Young's modulus": {"bar": "missed, with an error in a change of 21% (23% among films), against a bar of 11% and 64% for predicting no change", "least_change_taken_as_resolved": "26%"}, "refractive index": {"bar": "missed, with an error in a change of 4.1% among films, against a bar of 3.5% and 19% for predicting no change", "least_change_taken_as_resolved": "7%"}, "dielectric constant κ": {"bar": "missed, with an error in a change of 37% (45% among films), against a bar of 15% and 90% for predicting no change", "least_change_taken_as_resolved": "57%"}, "mean bond length": {"bar": "missed, with an error in a change of 2.7% among films, against a bar of 2% and 22% for predicting no change", "least_change_taken_as_resolved": "4%"}, "mean coordination number": {"bar": "missed, with an error in a change of 13% (15% among films), against a bar of 10% and 69% for predicting no change", "least_change_taken_as_resolved": "17%"}}}, "atoms_in_the_cell": {"Ga": 8, "O": 64, "Sn": 23, "Zn": 6}, "density_g_per_cm3": 6.152, "youngs_modulus_gpa": 125.034, "mean_coordination": 5.405, "mean_bond_length_angstrom": 2.03, "formation_energy_ev_per_atom": -1.76, "bulk_modulus_gpa": 111.016, "shear_modulus_gpa": 47.64, "failures": [], "structure_from_the_learned_potential": {"cubic_cell_side_angstrom": 10.85, "positions_angstrom": {"Ga": [[8.142, 5.755, 7.002], [9.277, 3.354, 2.629], [2.518, 1.409, 10.109], [5.85, 4.705, 0.903], [3.35, 5.919, 2.82], [10.049, 3.797, 7.89], [6.469, 10.762, 6.309], [5.296, 10.281, 0.263]], "O": [[0.569, 5.183, 10.284], [2.68, 1.711, 3.228], [0.809, 4.248, 7.149], [1.132, 8.379, 1.173], [0.651, 1.805, 9.651], [6.758, 2.274, 8.643], [8.715, 0.322, 9.406], [0.148, 7.229, 6.974], [9.674, 7.162, 10.704], [9.314, 3.412, 9.634], [7.566, 9.276, 6.472], [8.473, 1.894, 3.525], [6.057, 4.64, 5.5], [5.196, 1.543, 6.363], [2.933, 2.992, 5.398], [10.687, 10.17, 6.949], [6.632, 8.994, 10.213], [4.503, 4.559, 10.5], [5.398, 10.075, 2.221], [6.666, 6.511, 7.801], [10.343, 3.716, 4.437], [2.412, 6.104, 1.191], [8.704, 6.737, 5.564], [10.135, 1.99, 7.237], [6.973, 0.566, 0.71], [1.633, 7.597, 9.247], [5.055, 5.048, 2.558], [3.78, 9.094, 0.293], [0.36, 1.133, 4.644], [2.763, 0.373, 6.036], [5.015, 4.078, 7.672], [7.695, 1.338, 6.057], [5.068, 10.137, 5.073], [8.83, 8.291, 8.476], [8.388, 3.902, 6.639], [9.188, 2.34, 1.008], [10.798, 9.771, 9.836], [3.158, 5.699, 6.099], [3.9, 7.648, 3.173], [2.293, 8.741, 6.197], [5.716, 7.129, 5.096], [10.148, 7.128, 2.897], [6.785, 7.37, 2.771], [1.925, 0.221, 0.622], [10.284, 9.111, 4.756], [10.168, 4.708, 1.545], [7.613, 9.871, 3.731], [9.339, 5.543, 8.369], [2.86, 5.422, 8.514], [4.431, 1.068, 10.418], [0.441, 2.52, 2.281], [7.091, 5.864, 0.32], [5.521, 10.165, 7.85], [1.964, 9.964, 3.465], [3.186, 2.529, 8.662], [1.924, 5.103, 3.575], [2.155, 3.149, 0.266], [10.175, 10.628, 2.165], [2.437, 10.511, 8.796], [8.143, 4.745, 3.316], [6.438, 3.112, 0.234], [4.107, 7.77, 7.66], [8.341, 8.961, 1.273], [5.604, 1.832, 3.566]], "Sn": [[6.527, 5.69, 3.856], [9.426, 8.516, 6.502], [3.669, 9.834, 7.274], [8.866, 9.239, 10.26], [0.246, 6.535, 1.188], [0.069, 3.241, 0.239], [7.934, 1.948, 10.359], [9.381, 9.033, 2.958], [6.939, 0.659, 2.725], [1.086, 0.586, 2.395], [5.619, 8.71, 3.742], [2.751, 3.861, 7.184], [4.052, 1.287, 4.697], [9.468, 1.963, 5.32], [2.124, 7.043, 7.334], [6.541, 2.981, 6.665], [1.141, 10.162, 5.312], [5.028, 2.818, 9.508], [10.569, 0.482, 8.539], [2.57, 5.001, 10.404], [1.895, 9.261, 10.345], [5.03, 6.108, 6.755], [1.488, 3.239, 3.957]], "Zn": [[6.911, 7.673, 0.853], [6.663, 8.514, 8.223], [9.712, 5.725, 4.195], [8.641, 5.413, 10.201], [2.864, 8.816, 2.104], [10.571, 7.014, 8.932]]}}, "structure_relaxed_by_dft": {"cubic_cell_side_angstrom": 10.829, "positions_angstrom": {"Ga": [[8.13, 5.738, 6.98], [9.244, 3.348, 2.613], [2.522, 1.407, 10.09], [5.834, 4.697, 0.913], [3.326, 5.909, 2.84], [10.035, 3.784, 7.879], [6.458, 10.739, 6.31], [5.29, 10.261, 0.254]], "O": [[0.564, 5.165, 10.242], [2.684, 1.717, 3.205], [0.816, 4.201, 7.101], [1.135, 8.365, 1.176], [0.647, 1.804, 9.637], [6.743, 2.265, 8.616], [8.695, 0.311, 9.375], [0.147, 7.183, 6.927], [9.66, 7.149, 10.684], [9.289, 3.397, 9.619], [7.544, 9.242, 6.452], [8.454, 1.884, 3.523], [6.053, 4.626, 5.489], [5.171, 1.552, 6.348], [2.948, 3.005, 5.368], [10.673, 10.136, 6.945], [6.612, 8.976, 10.188], [4.491, 4.56, 10.476], [5.373, 10.051, 2.225], [6.657, 6.493, 7.8], [10.317, 3.717, 4.44], [2.4, 6.085, 1.195], [8.673, 6.723, 5.531], [10.117, 1.972, 7.228], [6.961, 0.557, 0.703], [1.629, 7.585, 9.211], [5.035, 5.037, 2.574], [3.78, 9.065, 0.279], [0.356, 1.151, 4.646], [2.745, 0.395, 6.031], [5.009, 4.078, 7.661], [7.681, 1.327, 6.048], [5.039, 10.116, 5.082], [8.826, 8.264, 8.454], [8.382, 3.88, 6.608], [9.171, 2.308, 1.003], [10.779, 9.759, 9.839], [3.162, 5.696, 6.066], [3.889, 7.636, 3.191], [2.286, 8.735, 6.176], [5.714, 7.122, 5.105], [10.133, 7.111, 2.902], [6.777, 7.361, 2.772], [1.93, 0.213, 0.618], [10.258, 9.108, 4.746], [10.136, 4.703, 1.521], [7.592, 9.85, 3.737], [9.325, 5.525, 8.349], [2.842, 5.416, 8.483], [4.432, 1.072, 10.4], [0.437, 2.523, 2.273], [7.076, 5.855, 0.323], [5.503, 10.165, 7.861], [1.965, 9.951, 3.465], [3.184, 2.52, 8.637], [1.876, 5.098, 3.573], [2.156, 3.146, 0.266], [10.156, 10.609, 2.169], [2.42, 10.501, 8.778], [8.13, 4.74, 3.303], [6.433, 3.104, 0.238], [4.103, 7.767, 7.643], [8.322, 8.946, 1.27], [5.603, 1.831, 3.562]], "Sn": [[6.524, 5.685, 3.857], [9.409, 8.491, 6.488], [3.658, 9.832, 7.259], [8.854, 9.208, 10.237], [0.245, 6.529, 1.191], [0.069, 3.231, 0.238], [7.917, 1.934, 10.326], [9.357, 9.011, 2.954], [6.93, 0.654, 2.714], [1.09, 0.588, 2.382], [5.612, 8.695, 3.753], [2.762, 3.851, 7.16], [4.041, 1.286, 4.678], [9.442, 1.983, 5.316], [2.12, 7.035, 7.296], [6.527, 2.971, 6.646], [1.132, 10.154, 5.301], [5.021, 2.823, 9.49], [10.554, 0.471, 8.528], [2.561, 4.997, 10.378], [1.893, 9.235, 10.324], [5.022, 6.103, 6.752], [1.473, 3.224, 3.958]], "Zn": [[6.879, 7.664, 0.851], [6.639, 8.493, 8.208], [9.726, 5.706, 4.201], [8.634, 5.39, 10.201], [2.878, 8.816, 2.101], [10.559, 6.976, 8.907]]}}, "run_times": ["melt and quench on the learned potential PET-MAD-S 1.6 (with VASP's single points, to correct its pressure), 6 runs (99 to 101 atoms): 2,617 to 4,211 s each on 16 vCPUs (AMD EPYC).", "r²SCAN+rVV10 relaxation in VASP, 6 runs (99 to 101 atoms): 618 to 2,552 s each on 16 vCPUs (AMD EPYC, Intel Xeon).", "r²SCAN response to a field in VASP, 4 runs (99 to 101 atoms): 1,737 to 3,832 s each on 16 vCPUs (AMD EPYC, Intel Xeon).", "r²SCAN+rVV10 force constants in VASP, 4 runs (99 to 101 atoms): 1,459 to 5,167 s each on 16 vCPUs (AMD EPYC, Intel Xeon).", "r²SCAN+rVV10 elastic constants in VASP, 6 runs (99 to 101 atoms): 2,013 to 11,266 s each on 16 vCPUs (AMD EPYC).", "HSE06 levels in VASP, 4 runs (99 to 101 atoms): 241 to 380 s each on 16 vCPUs (AMD EPYC, Intel Xeon).", "r²SCAN optical spectrum in VASP, 4 runs (99 to 101 atoms): 1,276 to 2,079 s each on 16 vCPUs (AMD EPYC, Intel Xeon)."]}